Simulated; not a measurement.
{"formula": "Ba12RhPd5", "space_group": "C2/m", "property": "plasma frequency and Fermi velocity", "method": {"name": "r²SCAN+rVV10", "program": "The DFT code and BoltzTraP2 26.3.1", "known_error": "In our tests on 28 metals, its plasma frequencies missed the measured ones by 13% in the median and were mostly too high, most of all in the magnets Fe and FeSn, at 1.7 and 2.6 times the measured."}, "notes": ["BoltzTraP2 interpolated the bands from 621 irreducible k-points. The sums over the Fermi surface are at 300 K, without spin–orbit coupling. The plasma frequency is Drude's, unscreened. All electrons are taken to have one mean free path λ, which isn't calculated. Correlations that make electrons heavier are left out."], "values": {"plasma_frequency_eV": 1.98, "rms_fermi_velocity_1e5_m_per_s": 4.4, "resistivity_times_mean_free_path_1e-16_ohm_m2": 56.3, "lowest_plasma_frequency_eV": 1.46, "highest_plasma_frequency_eV": 2.21, "resistivity_times_mean_free_path_along_best_axis_1e-16_ohm_m2": 46.7, "resistivity_times_mean_free_path_along_worst_axis_1e-16_ohm_m2": 93.6}, "structure": {"cell": {"a": 7.875, "b": 13.652, "c": 15.061, "beta": 99.91}, "sites": [["Ba", "4i", 0.1288, 0, 0.3853], ["Ba", "4i", 0.2854, 0, 0.8872], ["Ba", "8j", 0.1281, 0.3333, 0.3831], ["Ba", "8j", 0.1982, 0.1612, 0.1128], ["Rh", "2a", 0, 0, 0], ["Pd", "2d", 0, 0.5, 0.5], ["Pd", "4g", 0, 0.3333, 0], ["Pd", "4h", 0, 0.1675, 0.5]], "relaxed_in": "r²SCAN+rVV10", "starting_structure": "a calculated one from the Alexandria database"}, "ground_state": {"method": "r²SCAN+rVV10", "program": "dft", "energy_above_hull_meV_per_atom": 6, "magnetic_order": "none"}, "notes_on_the_results": {"notes": ["The plasma frequency is 2.21 eV along b, 2.19 along a and 1.46 normal to the ab plane, with a root mean square of 1.98. On their own k-mesh, these sums have 0.34 states per eV and atom at the Fermi level.", "The resistivity times λ is 46.7 × 10⁻¹⁶ Ω m² along b, 47.2 along a and 93.6 normal to the ab plane, with a harmonic mean of 56.3."]}, "run_times": {"this_property": ["r²SCAN+rVV10 single point with band energies, 7 runs (18 atoms, 60 k-points): from 31 s (bands at 34 k-points) to 3.5 min (bands at 320 k-points) on 16 vCPUs (Intel Xeon), summing to 17 min.", "BoltzTraP2, band interpolation and Boltzmann transport, 4 runs (18 atoms, 8 bands): from 2 s (34 irreducible k-points) to 3 s (621 irreducible k-points) on 4 vCPUs (Intel Xeon), summing to 9 s.", "Together these used 4.6 vCPU-hours."]}}